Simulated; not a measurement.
{"property": "segregation of a dopant, solute or vacancy to a planar fault", "host": "Ag", "host_structure": "fcc", "fault": "intrinsic stacking fault on (1 1 1)", "guest": "Bi on a site of Ag", "series": ["Guests on sites of Ag at the intrinsic stacking fault on (1 1 1) in fcc Ag"], "definition": "A segregation energy is that of the cell with the guest at a site, less that with it at the reference, 13.1 Å from the fault's middle. A negative one means that the fault binds the guest.", "method": "r²SCAN in VASP 6.6.1, with plane waves and PAW, in a fixed periodic cell of 132 sites, in which the faults lie 26 Å apart and the guest 10.1 Å from its images. The learned potential PET-MAD, which knows no charge, relaxed 15 starts, with the guest or its neighbours pushed off each site. r²SCAN relaxed every atom, from each ideal site, with no shake to break a start's symmetry. It took the PAW files Ag and Bi_d, and our own optimiser moved the atoms. Any Bader charges are critic2's, on VASP's grid, and any moments are within the PAW spheres. The plane waves had a cutoff of 350 eV, with Gaussian smearing of 0.2 eV, and energies are taken to zero width. It was relaxed on 4×4×1 k-points, and its energy is on 6×6×2. Each final structure was run with and without spin, on the coarser mesh, and the lower state kept. PBEsol and RPBE repeated the main sites as single points on r²SCAN's structures, at 350 and 350 eV. The structures were scaled by 0.987 for PBEsol and 1.026 for RPBE, which brings the pure host to that functional's own volume. There is no spin–orbit coupling, and no vibration or temperature. Neighbours are listed out to 3.54 Å, or to 1.22 times the nearest one's distance if that is more. The clean fault's and the perfect crystal's values are from smaller cells, with their own meshes and cutoffs.", "known_errors": "No segregation energy has been checked directly. The changes that they imply in an intrinsic fault's energy missed their check against four measured alloys of Cu and Ag, with 5 to 10% of solute: all fell, as measured, but the median error was 75% (8 mJ/m²), and the three of Cu fell too far. Wider or longer cells, or denser k-meshes, moved the energies of ten substitutional solutes in nonmagnetic elemental metals by 0.005 eV (5%) on average, and at most by 0.02. Larger cells weren't tried in compounds. A search with three times the starts and no symmetry changed one of 13 cases drawn at random, none of them an interstitial, by over 0.01 eV. That was Ni in TiN, by 0.06, which can leave its site in several directions. A metal's expansion is an estimate, corrected by the finer mesh's stress and a guessed stiffness, and can differ by 0.05 Å from its relaxed structure's. Any checks and tests that are quoted were made in another program, our DFT code, on like cells. On six nonmagnetic solutes in metals, the two programs' segregation energies differed on average by 0.005 eV (6%) in r²SCAN, and 0.006 (9%) in PBEsol and RPBE.", "segregation_energy_on_the_site_nearest_the_fault's_middle_eV": {"r2SCAN": -0.052, "PBEsol": -0.079, "RPBE": -0.03}, "agreement": "The methods agree on the sign. They span 0.049, or 91% of their mean size.", "sites": [{"height_ang": -1.19, "segregation_energy_eV": {"r2SCAN": -0.052, "PBEsol": -0.079, "RPBE": -0.03}, "r2SCAN": {"without_the_guest": {"stacking": "hexagonal", "neighbours_ang": "9 Ag at 2.905, 3 Ag at 2.912"}, "neighbours_ang": "6 Ag at 2.981, 6 Ag at 3.001", "move_off_the_site_ang": 0.0, "bader_charge_e": 0.2, "segregation_on_the_coarser_mesh_eV": -0.049}}, {"height_ang": -3.57, "segregation_energy_eV": {"r2SCAN": -0.02, "PBEsol": -0.036, "RPBE": -0.009}, "r2SCAN": {"without_the_guest": {"stacking": "cubic", "neighbours_ang": "12 Ag at 2.905"}, "neighbours_ang": "6 Ag at 2.980, 6 Ag at 3.001", "move_off_the_site_ang": 0.0, "bader_charge_e": 0.2, "segregation_on_the_coarser_mesh_eV": -0.01}}, {"height_ang": -5.94, "segregation_energy_eV": {"r2SCAN": -0.006}, "r2SCAN": {"without_the_guest": {"stacking": "cubic", "neighbours_ang": "12 Ag at 2.904"}, "neighbours_ang": "6 Ag at 2.980, 6 Ag at 3.000", "move_off_the_site_ang": 0.0, "bader_charge_e": 0.2, "segregation_on_the_coarser_mesh_eV": -0.005}}, {"height_ang": -10.68, "segregation_energy_eV": {"r2SCAN": -0.001}, "r2SCAN": {"without_the_guest": {"stacking": "cubic", "neighbours_ang": "12 Ag at 2.904"}, "neighbours_ang": "6 Ag at 2.980, 6 Ag at 3.001", "move_off_the_site_ang": 0.0, "bader_charge_e": 0.2, "segregation_on_the_coarser_mesh_eV": -0.001}}, {"height_ang": -13.05, "role": "the reference", "stands_at_eV": 0.0, "r2SCAN": {"without_the_guest": {"stacking": "cubic", "neighbours_ang": "12 Ag at 2.904"}, "neighbours_ang": "6 Ag at 2.980, 6 Ag at 3.000", "move_off_the_site_ang": 0.0, "bader_charge_e": 0.2}}], "change_in_the_fault's_energy_for_each_percent_of_those_sites_mJ_per_m2": {"about": "It's an estimate for dilute guests spread at random, with no segregation. One part sums the energies on the 6 atomic planes of Ag nearest the fault, and is uncertain by about 0.7, from the reference alone. The other is from the clean fault's energies in our DFT code under biaxial strains of ±2%, as each per cent changes the lattice by +0.25%, taken as alike along all axes.", "r2SCAN": -2.8, "its_parts": {"from_the_sites": -3.4, "from_the_lattice": 0.6}}, "relaxation_volume_at_the_reference_from_the_cell's_pressure_r2SCAN_ang3": 13.0, "clean_fault_r2SCAN": {"energy_mJ_per_m2": 19.3, "expansion_along_the_normal_ang": 0.02, "volume_for_each_site_ang3": 17.33}, "perfect_crystal_r2SCAN": {"space_group": "Fm-3m (225)", "unstrained_cell_to_which_the_indices_refer": {"a_ang": 4.106, "b_ang": 4.106, "c_ang": 4.106, "alpha": 90.0, "beta": 90.0, "gamma": 90.0}, "bulk_modulus_at_fixed_shape_and_sites_GPa": 103}, "structures_r2SCAN": {"about": "The atoms are those nearest the guest, in Å from it, with z along the fault's normal.", "cell_ang": [[8.711, -5.029, 0.0], [0.0, 10.058, 0.0], [0.0, 0.0, 26.105]], "at_a_height_of_-1.19_ang": ["Bi 0.000 0.000 0.000", "Ag 1.498 2.578 -0.002", "Ag 2.981 0.009 -0.002", "Ag -1.483 -2.586 -0.002", "Ag 1.483 -2.586 -0.002", "Ag -2.981 0.009 -0.002", "Ag -1.498 2.578 -0.002", "Ag 1.492 0.861 2.458", "Ag 0.000 -1.723 2.458", "Ag -1.492 0.861 2.458", "Ag 1.491 0.861 -2.459", "Ag 0.000 -1.722 -2.459", "Ag -1.491 0.861 -2.459", "Ag -2.904 -1.677 -2.397", "Ag -2.905 -1.677 2.397", "Ag 2.904 -1.677 -2.397", "Ag 2.905 -1.677 2.397", "Ag 0.000 3.353 -2.397", "Ag 0.000 3.354 2.397", "Ag 0.000 0.000 4.783", "Ag -4.348 -2.510 -0.003", "Ag 0.000 5.020 -0.003", "Ag 4.348 -2.510 -0.003", "Ag 1.453 -4.204 2.399", "Ag -2.915 3.360 2.399", "Ag 1.453 -4.204 -2.401", "Ag -2.915 3.360 -2.401", "Ag -1.454 -0.839 -4.785", "Ag 0.000 1.679 -4.785", "Ag 1.454 -0.839 -4.785"], "at_the_reference": ["Bi 0.000 0.000 0.000", "Ag 1.490 2.581 0.000", "Ag 2.980 0.000 0.000", "Ag -1.490 -2.581 0.000", "Ag 1.490 -2.581 0.000", "Ag -2.980 0.000 0.000", "Ag -1.490 2.581 0.000", "Ag 1.492 0.861 -2.456", "Ag -1.492 -0.861 2.456", "Ag 1.492 -0.861 2.456", "Ag 0.000 -1.723 -2.456", "Ag 0.000 1.723 2.456", "Ag -1.492 0.861 -2.456", "Ag 2.906 1.678 2.394", "Ag -2.906 -1.678 -2.394", "Ag 0.000 -3.356 2.394", "Ag 2.906 -1.678 -2.394", "Ag -2.906 1.678 2.394", "Ag 0.000 3.356 -2.394", "Ag 0.000 5.029 0.000", "Ag -4.355 2.515 0.000", "Ag 2.913 -3.360 2.393", "Ag 1.453 -4.203 -2.393", "Ag -1.453 4.203 2.393", "Ag -2.913 3.360 -2.393", "Ag 1.454 0.839 4.781", "Ag -1.454 -0.839 -4.781", "Ag 0.000 -1.679 4.781", "Ag 1.454 -0.839 -4.781", "Ag -1.454 0.839 4.781"]}, "run_times": ["r²SCAN relaxation of the perfect crystal, in VASP (1 atoms): 360 s on 16 vCPUs (AMD EPYC).", "r²SCAN relaxation of a fault, with single points of it and of the perfect crystal, in VASP (11 atoms): 1,872 s on 32 vCPUs (AMD EPYC).", "a search of a guest's sites and forms on the learned potential PET-MAD (132 atoms): 66 s on 16 vCPUs (AMD EPYC).", "r²SCAN runs of the wide cell without a guest, in VASP, 2 runs (132 atoms): 3,394 to 11,358 s each on 32 vCPUs (AMD EPYC, Intel Xeon).", "r²SCAN relaxation and single point of a guest at one site, in VASP, 5 runs (132 atoms): 4,819 to 6,275 s each on 32 vCPUs (AMD EPYC).", "PBEsol search for the perfect crystal's volume, in VASP (1 atoms): 79 s on 16 vCPUs (AMD EPYC).", "PBEsol single points on r²SCAN's structures, in VASP, 3 runs (132 atoms): 2,139 to 2,824 s each on 32 vCPUs (AMD EPYC).", "RPBE search for the perfect crystal's volume, in VASP (1 atoms): 108 s on 16 vCPUs (AMD EPYC).", "RPBE single points on r²SCAN's structures, in VASP, 3 runs (132 atoms): 2,976 to 5,406 s each on 32 vCPUs (AMD EPYC, Intel Xeon)."]}